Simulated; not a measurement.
{"formula": "C2H6O2S", "space_group": "Cmcm", "property": "spin–orbit splittings at the band edges", "method": {"name": "r²SCAN with spin–orbit coupling", "program": "dft", "known_error": "In our tests on 11 semiconductors with no atom heavier than tellurium, r²SCAN's split-off energies were typically 5% under the measured ones (in Carrier and Wei, arXiv:cond-mat/0403409), while its gaps are usually too narrow, and its spin splittings have had only one test against measurement (Sakano et al., arXiv:1205.3005)."}, "notes": ["The bands, and so the gap, were made self-consistent with spin–orbit coupling, with no atom moved.", "The crystal has an inversion, which with time reversal keeps every level twofold, so no band's spins are split.", "The remaining notes are on the crystal's structure and ground state.", "In a crystal of molecules, the gap in r²SCAN+rVV10 was typically 35 to 45% narrower than by G₀W₀ in our tests."], "values": {"r²SCAN_gap_without_the_coupling_eV": 6.92, "r²SCAN_gap_with_the_coupling_eV": 6.92, "valence_top_at": "Γ", "conduction_bottom_at": "Γ", "valence_spin_splitting_meV": 0, "valence_spin_splitting_coefficient_α_eV_Å": 0, "conduction_spin_splitting_meV": 0, "conduction_spin_splitting_coefficient_α_eV_Å": 0}, "structure": {"cell": {"a": 7.036, "b": 7.903, "c": 7.06}, "sites": [["C", "8f", 0, 0.2172, 0.0541], ["H", "8f", 0, 0.2963, 0.5725], ["H", "16h", 0.1275, 0.1394, 0.0607], ["O", "8g", 0.1756, 0.4519, 0.25], ["S", "4c", 0, 0.3548, 0.25]], "relaxed_in": "r²SCAN+rVV10", "starting_structure": "a measured one, of the deuterated compound, from the Crystallography Open Database"}, "ground_state": {"method": "r²SCAN+rVV10", "program": "dft", "energy_above_hull_meV_per_atom": 149, "magnetic_order": "none"}, "notes_on_the_results": {"notes": ["Without the coupling, neither edge is a threefold level that lies clear of the other bands, so no split-off energy is given."]}, "run_times": {"this_property": ["r²SCAN single point, 2 runs (22 atoms): 5 s (60 k-points) and 9 s (192 k-points) on 4 vCPUs (AMD EPYC).", "r²SCAN single point with band energies (22 atoms, 60 k-points, bands at 79 k-points): 6 s on 16 vCPUs (AMD EPYC).", "r²SCAN single point with band energies (22 atoms, 60 k-points, bands at 4 k-points): 4 s on 4 vCPUs (AMD EPYC).", "r²SCAN+SOC single point with band energies (22 atoms, 60 k-points, with a search for the band edges over many further k-points): 10 s on 16 vCPUs (AMD EPYC).", "Together these used 5.5 vCPU-minutes."]}}